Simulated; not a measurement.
{"material": "4 layers of WSe₂, stacked as AbA BcB AbA BaB", "series": ["4 layers of WSe₂: the stacking changes"], "method": "Plane-wave PAW DFT in VASP, with static nuclei and a dipole correction, for a free-standing stack. It's relaxed in r²SCAN+rVV10 at 380 eV and 12×12 k-points, and again in each of rev-vdW-DF2, optB86b-vdW and LDA, on that method's own lattice. The lattice is the lone layer's. HSE06-D3(BJ) gives single points on the r²SCAN+rVV10 structures, at 350 eV and 6×6 k-points. Levels are generalised Kohn–Sham ones, on the mesh and the lines of symmetry, or for HSE06 on its mesh and at the main method's edges and valleys. Spin–orbit coupling is left out unless it's named, and starts with spin were tried in r²SCAN+rVV10. Each layer's type of structure is assumed, and it may never have been made in that form. The stacking is chosen, and keeps its threefold symmetry. It needn't be the lowest. The FFT grids are set by hand, so that compared runs share them, and VASP warns wherever one is under its accurate size.", "definitions": "A stacking's letters are its planes' sites from the bottom, with capitals for the anions and a space between layers. Two layers are parallel if the sites run the same way from the first plane of each to its second. The binding energy is against the layers alone on the same lattice, per area of one interface, and a spacing is between the facing planes of atoms. The potential's step is the electrostatic potential in the vacuum above less that below, and so is positive where the dipole points up. An electron's vacuum level is that much higher below than above. The polarisation is the dipole per area, which is ε₀ times the step. The moved electrons are those that cross the middle of a gap as the layers are put together.", "known_errors": ["Against measurements, r²SCAN+rVV10's mean absolute error, as a share of their mean, is 16% for the steps of BN's and four dichalcogenides' parallel stacks of 2 to 6 layers (chiefly Wang et al., arXiv:2108.07659, and Cao et al., arXiv:2407.20303; 14 values, mostly too low; 18% in changes between like cases, with 13 of 16 the right way; mark met); 0.3% for hexagonal layers' lattice constants, against their bulk crystals' (11 values, mostly too high; 2.2% in changes between like cases, with 53 of 53 the right way; mark met); 1.6% for the distances between layers' middles, against their bulk crystals' (13 values, mostly too high; 3.4% in changes between like cases, with 67 of 67 the right way; mark met). The marks are our own, and were set beforehand.", "r²SCAN+rVV10's steps are 10% off measured ones in bilayers and 20% in thicker stacks, for BN and dichalcogenides. It puts MoS₂'s above those of WS₂, MoSe₂ and WSe₂, where the one study of all four puts it lowest.", "The LDA has no long-range dispersion. Its binding energies in an early sample of bilayers differ from r²SCAN+rVV10's by 34% (144 cases, mostly below, and 50% at worst).", "Band edges and gaps weren't checked against measurements. These methods' gaps, HSE06's included, are usually under a free layer's quasiparticle gap."], "layers": [{"layer": "WSe₂", "structure": "trigonal prismatic (H)", "r²SCAN+rVV10": {"own_lattice_constant_A": 3.303, "strain_percent": 0.0, "size_of_its_own_step_V": 0.0}}], "each_layer_against_the_one_below": ["parallel", "parallel", "antiparallel"], "lattice_constant_A": {"r²SCAN+rVV10": 3.303, "rev-vdW-DF2": 3.299, "optB86b-vdW": 3.297, "LDA": 3.252}, "binding_energy_meV_per_A2": {"r²SCAN+rVV10": 22.03, "LDA": 12.79}, "spacings_from_the_bottom_A": {"r²SCAN+rVV10": [3.277, 3.272, 3.264], "rev-vdW-DF2": [3.183, 3.184, 3.176], "optB86b-vdW": [3.198, 3.199, 3.189], "LDA": [3.081, 3.089, 3.065]}, "potential's_step_mV": {"r²SCAN+rVV10": 0.6, "rev-vdW-DF2": 0.0, "optB86b-vdW": 0.0, "LDA": -1.0, "HSE06-D3(BJ)": 0.4}, "methods_agree_on_its_sign": "too small to tell", "polarisation_pC_per_m": {"r²SCAN+rVV10": 0.005, "rev-vdW-DF2": 0.0, "optB86b-vdW": 0.0, "LDA": -0.009, "HSE06-D3(BJ)": 0.004}, "rise_of_the_mean_potential_at_the_atoms_from_each_layer_to_the_next_mV": {"r²SCAN+rVV10": [-38.9, 46.6, -6.7], "rev-vdW-DF2": [-40.9, 50.7, -9.2], "rev-vdW-DF2 with spin–orbit coupling": [-40.3, 49.6, -8.8], "optB86b-vdW": [-39.2, 48.0, -8.2], "LDA": [-49.3, 61.5, -12.2], "HSE06": [-36.1, 44.1, -7.1]}, "electrons_moved_up_across_each_gap_1e12_per_cm2": {"r²SCAN+rVV10": [1.36, -1.46, 0.1]}, "gap_eV": {"r²SCAN+rVV10": 1.275, "rev-vdW-DF2": 1.082, "rev-vdW-DF2 with spin–orbit coupling": 0.952, "optB86b-vdW": 1.109, "LDA": 1.001, "HSE06": 1.671}, "valence_and_conduction_edges_against_the_vacuum_above_eV": {"r²SCAN+rVV10": [-5.063, -3.787], "rev-vdW-DF2": [-5.078, -3.997], "rev-vdW-DF2 with spin–orbit coupling": [-5.024, -4.072], "optB86b-vdW": [-5.044, -3.936], "LDA": [-5.053, -4.052], "HSE06": [-5.241, -3.569]}, "their_places": {"r²SCAN+rVV10": ["Γ, with 12%, 46%, 35% and 7% on the layers from the bottom", "0.53 of the way from Γ to K, with 10%, 23%, 43% and 24% on the layers from the bottom"], "rev-vdW-DF2 with spin–orbit coupling": ["Γ, with 12%, 48%, 34% and 6% on the layers from the bottom", "0.56 of the way from Γ to K, with 16%, 30%, 43% and 11% on the layers from the bottom"], "HSE06": ["Γ, with 12%, 45%, 36% and 8% on the layers from the bottom", "0.53 of the way from Γ to K, with 10%, 24%, 43% and 23% on the layers from the bottom"]}, "r²SCAN+rVV10_structure": {"cell_A": [[2.8606, -1.6516, 0.0], [2.8606, 1.6516, 0.0], [0.0, 0.0, 37.0]], "fractional_positions": {"Se": "0.0000 0.0000 0.1870; 0.0000 0.0000 0.2772; 0.3333 0.3333 0.3657; 0.3333 0.3333 0.4559; 0.0000 0.0000 0.5443; 0.0000 0.0000 0.6345; 0.3333 0.3333 0.7227; 0.3333 0.3333 0.8128", "W": "0.3333 0.3333 0.2321; 0.6667 0.6667 0.4108; 0.3333 0.3333 0.5894; 0.0000 0.0000 0.7678"}}, "run_times": ["r²SCAN+rVV10 relaxation in VASP, 3 runs (3 atoms): 64 to 145 s each on 8 vCPUs (AMD EPYC).", "r²SCAN+rVV10 relaxation in VASP (12 atoms): 478 s on 16 vCPUs (AMD EPYC).", "r²SCAN+rVV10 single point and bands in VASP (12 atoms): 210 s on 32 vCPUs (AMD EPYC).", "rev-vdW-DF2 relaxation in VASP, 3 runs (3 to 12 atoms): 63 to 322 s each on 8 vCPUs (AMD EPYC).", "rev-vdW-DF2 single point and bands in VASP (12 atoms): 181 s on 16 vCPUs (Intel Xeon).", "rev-vdW-DF2 single point and bands with spin–orbit coupling in VASP (12 atoms): 555 s on 32 vCPUs (AMD EPYC).", "optB86b-vdW relaxation in VASP, 3 runs (3 to 12 atoms): 81 to 239 s each on 8 vCPUs (AMD EPYC, Intel Xeon).", "optB86b-vdW single point and bands in VASP (12 atoms): 104 s on 16 vCPUs (Intel Xeon).", "LDA relaxation in VASP, 3 runs (3 to 12 atoms): 29 to 303 s each on 8 vCPUs (AMD EPYC, Intel Xeon).", "LDA single point and bands in VASP (12 atoms): 129 s on 16 vCPUs (AMD EPYC).", "r²SCAN+rVV10 single points with spin in VASP (12 atoms): 578 s on 16 vCPUs (Intel Xeon).", "r²SCAN+rVV10 single points of the layers, together and alone, in VASP (12 atoms): 266 s on 16 vCPUs (AMD EPYC).", "HSE06-D3(BJ) single point in VASP (12 atoms): 1,089 s on 32 vCPUs (AMD EPYC)."]}